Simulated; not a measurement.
{"formula": "NaPdF3", "space_group": "P2_1/m", "property": "relaxed structure and formation energy", "method": {"name": "r²SCAN", "program": "dft", "known_error": "On oxides and halides in our tests, it missed measured formation enthalpies by 0.07 eV per atom and volumes by 1% on average. Its competing phases and elements may have used any of our builds. Put on one zero, their energies agreed within 0.13 meV per atom in nine of ten, but about one magnetic run in fifty ended in another state."}, "notes": ["A learned potential took the relaxation's first steps, and DFT finished it. No distortion of lower symmetry was looked for, except any that an order of spins or orbitals brings, so the crystal may be unstable against one.", "The hull is built from a list of measured and predicted phases of these elements, in the same method. Most of those were relaxed by a learned potential and then loosely by DFT, which in a few left the potential's cell as it was.", "In our tests the cohesive energies of 22 transition metals missed by 0.4 eV per atom on average, and a compound carries its elements' errors in proportion.", "A label such as F1 counts that element's sites, in the structure's order.", "The formation energy is relative to bcc Na, fcc Pd (ferromagnetic in r²SCAN, unlike the real metal; the moments lower that metal by about 10 meV per Pd atom) and F₂ molecules."], "caution": "Some of these results are doubtful; see the notes after them.", "structure": {"cell": {"a": 3.588, "b": 6.426, "c": 6.214, "beta": 101.61}, "sites": [["Na", "2e", 0.2809, 0.25, 0.571], ["Pd", "2a", 0, 0, 0], ["F", "2e", 0.3219, 0.25, 0.9783], ["F", "4f", 0.1913, 0.5211, 0.3187]], "relaxed_in": "r²SCAN", "before_relaxation": {"source": "a calculated one from the Alexandria database", "space_group": "P2_1/m", "cell": {"a": 3.664, "b": 6.581, "c": 6.382, "beta": 103.74}, "sites": [["Na", "2e", 0.2834, 0.25, 0.5703], ["Pd", "2a", 0, 0, 0], ["F", "2e", 0.3213, 0.25, 0.9936], ["F", "4f", 0.1784, 0.5225, 0.32]]}}, "values": {"formation_energy_eV_per_atom": -2.041, "energy_above_hull_meV_per_atom": 19, "cohesive_energy_eV_per_atom": 3.6, "band_gap_eV": 1.07, "gap_is_direct": false, "least_direct_gap_eV": 1.34, "density_g_per_cm3": 4.41, "volume_Å3_per_atom": 14.03, "magnetic_order": "none", "dimensions_of_bonding": 3, "is_polar": false, "nearest_neighbours_Å": {"Pd–F": 1.97, "Na–F": 2.32}, "neighbours": {"Na": "7 F at 2.32 to 2.51 Å", "Pd": "4 F (2 at 1.97 and 2 at 2.00 Å) [PdF₄ square]", "F1": "2 Pd at 2.00 Å (107° apart) and 1 Na at 2.51 Å", "F2": "1 Pd at 1.97 Å and 3 Na (1 at 2.32, 1 at 2.39 and 1 at 2.44 Å)"}, "shortest_distances_of_other_pairs_Å": {"Pd–Pd": 3.21, "Na–Pd": 3.43, "Na–Na": 3.59}, "lowest_mixture_of_other_formulas": [{"formula": "Na2PdF4", "space_group": "P2_1/c", "share_of_atoms": 0.7, "formation_energy_eV_per_atom": -2.337, "structure_is_from": "the Materials Project"}, {"formula": "PdF2", "space_group": "Pa-3", "share_of_atoms": 0.3, "formation_energy_eV_per_atom": -1.412, "structure_is_from": "the Materials Project"}], "energy_above_that_mixture_meV_per_atom": 19}, "notes_on_the_results": {"notes": ["Through its 7 F, Na shares edges with 6 Na and 2 Pd, and corners with 4 Pd. Through its 4 F, Pd shares edges with 2 Na, and corners with 4 Na and 2 Pd (Pd–F–Pd 107°).", "The PdF₂ in the mixture lies 2 meV per atom below its usual form, which is in space group P4_2/mnm (COD 2310524).", "Another structure of this formula, one built by analogy with a form of NaNiF₃, in space group Cmcm, lies 5 meV per atom above the crystal, which counts as a tie, and its volume is about 10% smaller.", "No moments survive from a start with parallel spins.", "The band gap is indirect, from the zone-boundary point k = (0.5, 0, 0) to a point near k = (0.18, 0, −0.16). The least direct gap lies at a point near k = (0.33, 0, −0.27). Here k is in the reciprocal axes of the conventional cell.", "In our tests on compounds of Rh, Ir, Pd, Pt or Au with oxygen or a halogen, so narrow a gap in r²SCAN was typically 45 to 65% narrower than HSE06's, which may itself be too wide."]}, "run_times": {"relaxation_and_ground_state": ["The learned potential PET-MAD, first guess at the structure, which DFT may not use (10 atoms): 13 s on 4 vCPUs (AMD EPYC).", "r²SCAN single point, 2 runs (10 atoms): 11 s (60 k-points, spin-polarised) and 15 s (264 k-points) on 4 vCPUs (Intel Xeon).", "r²SCAN relaxation (10 atoms, 60 k-points, 6 steps): 22 s on 4 vCPUs (Intel Xeon).", "r²SCAN single point with band energies, 3 runs (10 atoms, 60 k-points): from 12 s (bands at 150 k-points) to 17 s (bands at 61 k-points) on 4 vCPUs (Intel Xeon), summing to 41 s.", "Together these used 6.8 vCPU-minutes."]}}